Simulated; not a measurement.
{"formula": "MgCoCr4O8", "space_group": "I-4m2", "property": "lattice thermal conductivity", "of": {"temperature_K": 600}, "method": {"name": "the phonons' Boltzmann equation with three-phonon, four-phonon and isotope scattering but none by spins, and wave-like tunnelling between branches, on forces from r²SCAN+U", "program": "The DFT code, phono3py 4.13 and FourPhonon 1.3, with our own scripts for the force constants", "known_error": "In our test of r²SCAN near 300 K on 44 crystals that are bonded in three dimensions, it lay typically 13% above single crystals' measured values and 50% above polycrystals', and one in ten was off by a factor of 2. None of those was a metal or a magnet, or held hydrogen."}, "notes": ["The conductivity is a mean over directions, for the perfect lattice as it is at 0 K, whether or not that survives to this temperature.", "The force constants were fitted to the forces in 50 randomly displaced supercells, with Born charges found by perturbation theory with PBEsol+U, on the crystal as relaxed in that, with a U of 3.32 eV on Co and 2.8 eV on Cr.", "The strongest bonds set the cubic forces' share, which says little of a loosely held atom.", "The carriers' medians are weighted by the heat that each mode carries, and that of the free path needn't be the product of the other two. These medians follow whichever modes still carry the heat, so more scattering can raise them.", "Branches are counted from the lowest at each wavevector.", "The phonons' mesh has 490 wavevectors, and a listed mode's share of the heat is that of all its equivalent wavevectors together. The modes nearest Γ also stand for the longer waves that the mesh misses, so their shares, and those of the lowest frequencies, depend on the mesh.", "Tunnelling between branches is in the conductivity, and is left out of the shares of the heat and of the medians.", "The crystal is taken as perfectly ordered, and any mixing of its elements on one kind of site, as in a solid solution, would usually lower the conductivity, and greatly if their masses differ widely.", "An element's sites are numbered in the order in which the structure lists them.", "The heat capacity and the diffusivity too are the vibrations' alone.", "Wavevectors q are in the reciprocal axes of the conventional cell.", "The remaining notes are on the crystal's structure and ground state.", "In our tests on oxides, the gap in r²SCAN with a U missed measured ones by 0.5 eV on average, and was about as often too wide as too narrow.", "r²SCAN+U can choose the wrong magnetic order, or give one to a crystal that really has none."], "caution": "The crystal's structure or ground state is in some doubt; see the notes after the results.", "values": {"conductivity_W_per_m_K": 20, "conductivity_by_axis_W_per_m_K": {"a": 20, "b": 20, "c": 19}, "isotopically_pure_conductivity_W_per_m_K": 20, "conductivity_in_100_nm_grains_W_per_m_K": 10, "conductivity_by_axis_within_one_100_nm_grain_W_per_m_K": {"a": 10, "b": 10, "c": 9.5}, "frequency_below_which_heat_is_carried_in_100_nm_grains_cm-1": {"50%": 110, "90%": 268}, "percent_of_heat_by_the_lowest_three_branches_in_100_nm_grains": 79, "lattice_thermal_diffusivity_mm2_per_s": 5.4, "isochoric_heat_capacity_MJ_per_m3_K": 3.64, "heat_carriers": {"median_free_path_nm": 90, "median_speed_km_per_s": 4.2, "median_lifetime_ps": 18, "percent_of_heat_capacity_that_carries_half_the_heat": 0.71}, "frequency_below_which_heat_is_carried_cm-1": {"50%": 85, "90%": 176}, "percent_of_heat_by_frequency_cm-1": {"0 to 50": 17, "50 to 100": 42, "100 to 150": 28, "150 to 200": 4, "200 to 250": 3, "250 to 300": 2, "over 300": 4}, "percent_of_heat_by_branch": {"1": 27, "2": 40, "3": 23, "4": 1, "5": 0, "6": 1, "7 to 42": 9}, "modes_that_carry_the_most_heat": [{"branch": 2, "at": "q = (1/7, 0, 0)", "equivalent_wavevectors": 4, "frequency_cm-1": 37, "speed_km_per_s": 4.5, "lifetime_ps": 120, "percent_of_heat": 5.5}, {"branch": 3, "at": "q = (1/7, 0, 0)", "equivalent_wavevectors": 4, "frequency_cm-1": 66, "speed_km_per_s": 8.0, "lifetime_ps": 35, "percent_of_heat": 4.9}, {"branch": 3, "at": "q = (1/7, 0, 1/5)", "equivalent_wavevectors": 8, "frequency_cm-1": 91, "speed_km_per_s": 7.8, "lifetime_ps": 18, "percent_of_heat": 4.2}, {"branch": 2, "at": "q = (1/7, 1/7, 1/5)", "equivalent_wavevectors": 8, "frequency_cm-1": 64, "speed_km_per_s": 4.5, "lifetime_ps": 52, "percent_of_heat": 3.5}, {"branch": 2, "at": "q = (1/7, 0, 1/5)", "equivalent_wavevectors": 8, "frequency_cm-1": 45, "speed_km_per_s": 4.0, "lifetime_ps": 46, "percent_of_heat": 2.7}, {"branch": 1, "at": "q = (1/7, 1/7, 0)", "equivalent_wavevectors": 4, "frequency_cm-1": 51, "speed_km_per_s": 4.3, "lifetime_ps": 75, "percent_of_heat": 2.7}, {"branch": 1, "at": "q = (0, 0, 1/5)", "equivalent_wavevectors": 2, "frequency_cm-1": 35, "speed_km_per_s": 4.3, "lifetime_ps": 120, "percent_of_heat": 2.5}, {"branch": 2, "at": "q = (0, 0, 1/5)", "equivalent_wavevectors": 2, "frequency_cm-1": 35, "speed_km_per_s": 4.3, "lifetime_ps": 120, "percent_of_heat": 2.5}], "heat_capacity_weighted_anharmonic_linewidth_percent_of_frequency": 1.1, "cubic_forces_at_classical_thermal_displacements_percent_of_harmonic": 21, "four_phonon_percent_of_heat_carrying_phonons_scattering": 7, "tunnelling_percent_of_conductivity": 2}, "structure": {"cell": {"a": 5.915, "c": 8.311}, "sites": [["Mg", "2a", 0, 0, 0], ["Co", "2c", 0, 0.5, 0.25], ["Cr", "8i", 0.2504, 0, 0.3743], ["O", "8i", 0.2263, 0, 0.6139], ["O", "8i", 0.2734, 0, 0.1347]], "relaxed_in": "r²SCAN+U (U = 2.3 eV on Co and 1 eV on Cr)", "starting_structure": "a calculated one from the Open Quantum Materials Database"}, "ground_state": {"method": "r²SCAN+U", "program": "dft", "energy_above_hull_meV_per_atom": 1, "magnetic_order": "antiferromagnetic"}, "notes_on_the_results": {"notes": ["The forces are those of the antiferromagnetic state that was calculated, at 0 K. Its spins or orbitals then have less symmetry than the crystal, so the fit averages the force constants over their domains, and misses the harmonic forces by 3.9%. Heat that the spins carry is left out, and so is their scattering of phonons. That scattering would lower the lattice's part, above all where the spins are disordered. In our test at 300 K, MnF₂, MnO and MnTe, and NiO and Fe₂O₃ with a U, came out at 0.7 to 1.4 times their measured conductivities, but Cr₂O₃ at 3.4 times.", "The conductivity would be 7% higher without four-phonon scattering, and unchanged in the relaxation-time approximation.", "Our own correction for the longest sound waves, which phono3py's mesh samples poorly, gives 16% of the conductivity.", "The grains' walls are taken to scatter every phonon. The conductivity in grains includes 0.41 W/(m K) of tunnelling, which was calculated again with the walls' scattering added to the modes' widths. The values by axis within one grain include tunnelling.", "By the fitted force constants, the lowest optical mode at Γ is 199 cm⁻¹, moving the atoms mostly perpendicular to c, with 66% of its kinetic energy on Co, 22% on Cr and 12% on O; and the lowest mode of the waves that double the cell, at q = (1/2, 0, 1/2), is 111 cm⁻¹, moving the atoms mostly perpendicular to c, with 52% of its kinetic energy on Cr, 30% on O (16% on O1 and 14% on O2) and 16% on Co. A mode can be low because its atoms are heavy, so these shares needn't show which atom is held most loosely.", "A separate calculation of its harmonic spectrum, by frozen waves, found no imaginary mode at its own wavevectors.", "The remaining notes are on the crystal's structure and ground state.", "The crystal's structure is within 0.1 Å of space group F-43m.", "In rougher runs, whose k-points may differ, another magnetic order lies only 0.5 meV per Co or Cr atom above the one that is given, and has a gap in r²SCAN+U that is about 0.3 eV narrower.", "In its magnetic order, a distortion strains the crystal by up to 0.4% and shifts atoms by up to 0.01 Å, which is averaged out in the structure that is given."]}, "run_times": {"this_property": ["Drawing of randomly displaced supercells: 3 s on 4 vCPUs (AMD EPYC).", "r²SCAN+U single point, 54 runs (spin-polarised): from 17 s (84 atoms, 2 k-points) to 2.3 min (140 atoms, 6 k-points) on 16 vCPUs (AMD EPYC), summing to 63 min.", "PBEsol+U single point, 2 runs (28 atoms, 32 k-points, spin-polarised): 24 to 27 s each on 4 vCPUs (AMD EPYC).", "PBEsol+U single point (28 atoms, 192 k-points, spin-polarised): 34 s on 16 vCPUs (AMD EPYC).", "PBEsol+U search for the lowest filling of the orbitals (28 atoms, 15 k-points, spin-polarised, light settings): 63 s on 4 vCPUs (AMD EPYC).", "PBEsol+U relaxation (28 atoms, 32 k-points, spin-polarised, 5 steps): 19 s on 16 vCPUs (AMD EPYC).", "PBEsol+U single point with band energies, 3 runs (28 atoms, 192 k-points, spin-polarised): from 40 s (bands at 43 k-points) to 54 s (bands at 87 k-points) on 16 vCPUs (AMD EPYC), summing to 2.3 min.", "PBEsol+U DFPT permittivity and Born charges with their ground state (28 atoms, 64 k-points, further k-points of its own for the field's response, spin-polarised): 62 s on 16 vCPUs (AMD EPYC).", "phono3py and FourPhonon, phonon Boltzmann transport with three-phonon scattering and randomly sampled four-phonon processes, after a fit of force constants to given forces (14 atoms, 490 three-phonon q-points): 2.7 min on 16 vCPUs (AMD EPYC).", "Together these used 19 vCPU-hours."]}}